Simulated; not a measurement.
{"formula": "Li4FeH6", "space_group": "R-3c", "property": "band gap", "method": {"name": "HSE06, without phonons or spin–orbit coupling, but for the values that name the coupling", "program": "dft", "known_error": "In our tests on eight compounds of Cr, Fe, Co or Ni without moments, HSE06's gap was always wider than the measured one, by 0.5 to 2.3 eV, about as much as it lay above plain r²SCAN's."}, "notes": ["If this gap lies between the filled and the empty d levels of Fe, HSE06 may overstate it, since in pyrite it sets such levels over 1 eV farther apart than GW does (Zhang and Jiang, 2021, Front. Chem. 9, 747972)."], "structure": {"cell": {"a": 7.836, "c": 9.512}, "sites": [["Li", "6a", 0, 0, 0.25], ["Li", "18e", 0.3857, 0, 0.25], ["Fe", "6b", 0, 0, 0], ["H", "36f", 0.0371, 0.1822, 0.4027]], "relaxed_in": "r²SCAN", "starting_structure": "a guess, made by putting other elements into another crystal's structure, and relaxing or resizing it with learned potentials"}, "values": {"band_gap_eV": 3.87, "gap_type": "direct", "valence_top_at": "Γ", "conduction_bottom_at": "Γ", "least_direct_gap_eV": 3.87, "band_gap_with_spin_orbit_eV": 3.84}, "ground_state": {"method": "r²SCAN", "program": "dft", "energy_above_hull_meV_per_atom": 0, "band_gap_eV": 2.02, "magnetic_order": "none"}, "notes_on_the_results": {"notes": ["The gap with spin–orbit coupling is HSE06's, less the 0.03 eV that the coupling takes from the gap in r²SCAN on this structure."]}, "run_times": {"this_property": ["HSE06 single point with band energies (22 atoms, 54 k-points, bands at 2 k-points): 19 s on 16 vCPUs (AMD EPYC).", "r²SCAN+SOC single point with band energies (22 atoms, 54 k-points, with a search for the band edges over many further k-points): 7 s on 16 vCPUs (Intel Xeon).", "Together these used 6.9 vCPU-minutes.", "Of these, the runs added for a study of the band edges with spin–orbit coupling (methods run: r²SCAN+SOC) used 1.9 vCPU-minutes.", "A calculation may also rest on runs that weren't added for it."]}}